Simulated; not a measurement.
{"property": "core-level binding energies and their shifts (XPS)", "surface": "Si₀.₅Ge₀.₅(100)-(2×1), with one Cl on each dimer atom", "species": "F2 (fluorine), after a reaction on the surface. It is split into 2 × F (bonded to the surface's Si). Within the adsorbate 1 F–F bond opened. Within the slab 1 Si–Si bond opened.", "structure_from": "r²SCAN+rVV10 in our DFT code relaxed it, after a search with a learned potential. That search was for the whole adsorbate and met this product on the way, so other products may lie lower, and the barrier to it wasn't calculated. In that functional it lies at -7.06 eV from the clean slab and the free adsorbate.", "series": ["Core levels of the products of the adsorption of fluorinating gases on Si₀.₅Ge₀.₅(100)-(2×1), with one Cl on each dimer atom, changing the gas", "Core levels of the products of the adsorption of F2 on the Cl-ended (100) faces of Si and Ge, changing the share of Ge", "Core levels of the products of the adsorption of F2 on Si₀.₅Ge₀.₅(100), changing how the surface is ended"], "slab": "The slab was cut from the bulk crystal, with 7 atomic layers and an H-capped back. The lowest 2 layers and their H are held. Here its cell has 28 Si, 28 Ge, 16 H, 8 Cl and 2 F in all, on 1.22 nm², which makes 0.82 of the added species per nm². The alloy is one random arrangement, with each layer half Ge and every dimer Si–Ge, whereas Ge gathers at a real face.", "definition": "A binding energy is the energy that takes one electron out of that atom's core shell, with the other electrons relaxed and the nuclei held, as in the main line of an X-ray photoelectron spectrum (XPS). It counts from the clean face's vacuum level, with the substrate's own lines held where they are on the clean face, as spectra are aligned in practice. A measured spectrum counts from the sample's Fermi level, and so lies several eV lower, so it's the distances between the lines here, the substrate's included, that compare with one. A shift is this line less the other, so that a positive one is a higher binding energy. Its initial-state part is the change in the depth of the shell's Kohn–Sham level without a hole, and its final-state part is the rest, which is negative where the hole is better screened. Satellites, multiplets and vibrations are left out.", "method": "Plane-wave PAW DFT in VASP 6.6.1, in r²SCAN, HSE06 and PBEsol, all on that one structure, with a cutoff of 450 eV, real-space projectors, Gaussian smearing of 0.05 eV, a shifted 2×2 mesh, and the Coulomb kernel cut off across the vacuum. The PAW files are Si_GW, Ge_d, H, Cl_GW and F. Each energy is the difference of two self-consistent total energies, with and without the hole (ΔSCF). The hole is spherical and has no spin, and the rest of the core is frozen. The runs have no spin. The electron leaves the slab. Our own classical correction turns the thin slab, with a hole in every cell, into a thick solid with one hole. It treats the hole as a charge in a layered dielectric (after Komsa and Pasquarello, Phys. Rev. Lett. 110, 095505, 2013), whose permittivity is the slab's own answer to a field in r²SCAN. With a hole the bands' fillings are held, with few or no empty bands, so VASP's warnings of too few bands and of their order are expected. The energy is minimised until a step gains under 3 meV, or for at most 16 steps (twice, if those still gain over 30), in PBEsol from the ground state's orbitals, and then in each other functional from the last one's. That aims at the state which grows out of the ground state, though where the hole pulls an empty level down, electrons can drift into it. Ge's 3d shell is in the valence, so a hole in its 3p shell stands in for one in 3d. HSE06 took one point of that mesh, plus r²SCAN's change from there to the whole mesh. Charges are Bader's, from critic2, and count the hole's own. They're only a rough guide to a shift, since a hole makes its atom's basin swell, and the border between two atoms of one element moves easily. So a species' gain of Bader electrons overstates what the hole draws from the slab, most of all where its atom is bonded to the surface. A bond here is a distance within about 0.4 Å of the sum of two covalent radii.", "scale": "The calculation gives only differences, so each functional is made to match one measured line of each element, which no shift depends on: F 1s at 694.31 eV in HF gas (as given by Beach, 1985); Si 2p3/2 at 107.1 eV in SiH4 gas (our estimate from the 107.3 eV that Ozaki et al., 2016 give for Si 2p, which we take for the doublet's centre); Ge 3d5/2 at 36.85 eV in GeH4 gas (our estimate from the unresolved doublet's 36.9 eV in Perry and Jolly, 1973, on a later calibration).", "known_errors": "Our lab check was on bare and ended faces of Si, Ge, diamond and SiC, small organic molecules on Si and Ge, and bare III–V faces. r²SCAN missed 31 measured shifts between two lines of one element in one sample by 0.12 eV on average, or 25% of their mean size (HSE06 by 0.12 eV and PBEsol by 0.14 eV), and by 0.6 at most, and had the right sign in 24 of the 25 of 0.2 eV or more. It missed 6 distances between lines of unlike elements by 0.17 eV on average, or 0.06% (HSE06 by 0.16 eV and PBEsol by 0.24 eV), and by 0.3 at most. In a change of those from one species or surface to another it missed by 0.23 eV, or 25% of the changes' mean size. That met our own marks. On the molecules by which we chose the PAW files, r²SCAN's shifts differed on average from those of all-electron PySCF, whose whole core relaxes, by 0.03 eV for F (3%; 8 molecules; 0.01 eV in the final-state part alone), 0.18 eV for Si (7%; 6 molecules; 0.11 eV in the final-state part alone) and 0.04 eV for Ge (1%; 5 molecules; 0.10 eV in the final-state part alone). In tests on a few insulators and semiconductors, a line moved by 0.03 eV on average and 0.16 at most with the holes twice as far apart, at the same coverage (21 holes, in PBEsol); by 0.03 eV on average and 0.10 at most with a thicker slab (9 holes, in PBEsol); by 0.01 eV on average and 0.08 at most with a finer k-mesh (15 holes, in PBEsol); by 0.03 eV on average and 0.13 at most with a cutoff of 600 eV and exact projectors (9 holes, in r²SCAN). Between our thin slabs of one compound, the distance of the substrate's own lines from each other varies by up to about 0.4 eV (0.7 in SrTiO₃). No shift of a surface species from a free molecule was checked against measurements, and such a one also has the error of the face's vacuum level. The lines are for this coverage, and include the field of the species in the other cells. In three PBEsol tests outside metals, a quarter of the coverage moved a line by 0.14 to 0.37 eV, or 14 to 27% of the species' change to the vacuum level. A line also depends on its structure: bonds 0.02 Å shorter moved one molecule's Hf 4f by 0.22 eV.", "substrate": {"about": "Its own lines are of a hole on one atom near the clean slab's middle, which is only 6 Å under its outermost atoms, moved by their initial-state shifts to the mean of that element's atoms there.", "binding_energy_eV": {"Si 2p3/2": {"r²SCAN": 105.31, "HSE06": 105.43, "PBEsol": 105.36}, "Ge 3d5/2": {"r²SCAN": 34.98, "HSE06": 35.11, "PBEsol": 34.96}}, "standard_deviation_of_those_atoms'_levels_in_r²SCAN_eV": {"Si": 0.14, "Ge": 0.1}, "electronic_permittivity_in_the_slab's_middle_in_r²SCAN": 12.4, "change_of_the_vacuum_level_from_the_clean_face's_in_r²SCAN_eV": 0.07}, "lines": [{"line": "F 1s", "atom": "F1", "which_is": "F, bonded to Si of the surface", "atoms_like_it_with_itself": 1, "bond_lengths_ang": {"surface Si": [1.61]}, "height_over_the_clean_face's_outermost_heavy_atom_ang": -0.3, "binding_energy_eV": {"r²SCAN": 691.19, "HSE06": 691.08, "PBEsol": 691.08}, "shifts": [{"from": "free F2's F bonded to F", "eV": {"r²SCAN": -5.56, "HSE06": -5.65, "PBEsol": -5.76}, "initial-state_part_in_r²SCAN_eV": -2.17, "final-state_part_in_r²SCAN_eV": -3.39}], "in_r²SCAN": {"bader_charge_without_and_with_the_hole_e": [-0.86, -0.07], "species'_gain_of_bader_electrons_with_the_hole": 0.22, "correction_for_the_hole's_images_already_included_eV": 2.55}}, {"line": "F 1s", "atom": "F2", "which_is": "F, bonded to Si of the surface", "atoms_like_it_with_itself": 1, "bond_lengths_ang": {"surface Si": [1.63]}, "height_over_the_clean_face's_outermost_heavy_atom_ang": -2.6, "binding_energy_eV": {"r²SCAN": 691.54, "HSE06": 691.47, "PBEsol": 691.39}, "shifts": [{"from": "free F2's F bonded to F", "eV": {"r²SCAN": -5.21, "HSE06": -5.27, "PBEsol": -5.45}, "initial-state_part_in_r²SCAN_eV": -1.51, "final-state_part_in_r²SCAN_eV": -3.7}], "in_r²SCAN": {"bader_charge_without_and_with_the_hole_e": [-0.89, -0.12], "species'_gain_of_bader_electrons_with_the_hole": 0.21, "correction_for_the_hole's_images_already_included_eV": 2.37}}, {"line": "Si 2p3/2", "atom": "Si3", "which_is": "surface Si bonded to 2 Si and Ge, and to F of the species", "atoms_like_it_with_itself": 1, "bond_lengths_ang": {"Si": [2.34, 2.35], "Ge": [2.39], "species F": [1.63]}, "height_over_the_clean_face's_outermost_heavy_atom_ang": -3.5, "binding_energy_eV": {"r²SCAN": 106.32, "HSE06": 106.45, "PBEsol": 106.26}, "shifts": [{"from": "the substrate's own line", "eV": {"r²SCAN": 1.01, "HSE06": 1.02, "PBEsol": 0.89}, "initial-state_part_in_r²SCAN_eV": 0.63, "final-state_part_in_r²SCAN_eV": 0.38}], "in_r²SCAN": {"bader_charge_without_and_with_the_hole_e": [0.86, -0.13], "correction_for_the_hole's_images_already_included_eV": 2.33}}, {"line": "Si 2p3/2", "atom": "Si4", "which_is": "surface Si bonded to Cl and 2 Ge, and to F of the species", "atoms_like_it_with_itself": 1, "bond_lengths_ang": {"Cl": [2.03], "Ge": [2.44, 2.45], "species F": [1.61]}, "height_over_the_clean_face's_outermost_heavy_atom_ang": -1.2, "binding_energy_eV": {"r²SCAN": 107.1, "HSE06": 107.21, "PBEsol": 106.97}, "shifts": [{"from": "the substrate's own line", "eV": {"r²SCAN": 1.79, "HSE06": 1.78, "PBEsol": 1.61}, "initial-state_part_in_r²SCAN_eV": 1.23, "final-state_part_in_r²SCAN_eV": 0.56}], "in_r²SCAN": {"bader_charge_without_and_with_the_hole_e": [1.78, 1.22], "correction_for_the_hole's_images_already_included_eV": 2.45}}], "agreement_of_the_functionals": {"shifts_whose_sign_they_agree_on": 4, "shifts_whose_sign_they_disagree_on": 0, "their_mean_span": "0.19 eV, or 5% of the shifts' mean size"}, "clean_face's_top_atoms'_binding_energies_in_r²SCAN_eV": ["Si bonded to Cl and 3 Ge, 2.0 Å deep: 106.12", "Si bonded to Cl, Si and 2 Ge, 2.1 Å deep: 106.08", "Si bonded to Cl, 2 Si and Ge, 2.1 Å deep: 106.07"], "structure": {"about": "In Å, with z along the outward normal. The atoms with lines are numbered, and the rest of the species and the slab's nearest atoms follow.", "cell_ang": [[11.067, 0.0, 0.0], [0.0, 11.067, 0.0], [0.0, 0.0, 22.0]], "atoms": ["F1 0.00 0.00 0.00", "F2 0.55 3.38 -2.28", "Si3 1.62 4.20 -3.18", "Si4 0.37 1.30 -0.87", "Cl 0.37 2.78 0.51", "Si 0.13 5.57 -4.36", "Si 2.85 2.69 -4.51", "Ge 3.41 4.96 -1.79", "Ge 2.47 0.32 -1.64", "Ge -1.21 1.13 -2.73", "Ge -2.27 -0.82 -1.74", "Si -0.44 -2.47 -1.71", "Cl -3.04 -0.26 0.21", "Cl 0.04 -3.13 0.16", "Cl 3.40 -0.42 0.18", "Ge 1.42 -1.50 -2.89"]}, "run_times": ["the ground state of a slab in VASP, in PBEsol and then r²SCAN, with its answer to a field (82 atoms): 1,082 s on 16 vCPUs (AMD EPYC).", "the ground state of a slab in VASP, in PBEsol and then r²SCAN and then HSE06 (82 atoms): 1,361 s on 16 vCPUs (AMD EPYC).", "a core hole of a slab in VASP, in PBEsol and then r²SCAN, 4 runs (82 atoms): 394 to 1,015 s each on 16 vCPUs (AMD EPYC).", "a core hole of a slab in VASP, in PBEsol and then r²SCAN and then HSE06, 4 runs (82 atoms): 852 to 1,129 s each on 16 vCPUs (AMD EPYC)."]}